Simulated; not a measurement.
{"formula": "Cs3Nd2DyO6", "space_group": "C2/m", "property": "band gap", "method": {"name": "HSE06, without phonons or spin–orbit coupling", "program": "our DFT code", "known_error": "In our tests on six semiconductors with 4f electrons in the core, HSE06's gap was narrower than the measured one, mostly an edge of absorption, by 0.35 eV on average and by up to 0.6."}, "notes": ["Real 4f levels can lie within the gap, and absorb light below it.", "Coordinates of k are in the reciprocal axes of the conventional cell.", "The remaining notes are on the crystal's structure and ground state.", "Nd and Dy are calculated as trivalent, with their 4f electrons held in the core, so those moments and levels are left out. Their PAW files are pslibrary's, regenerated with an added f projector that was set by agreement with VASP."], "structure": {"cell": {"a": 6.29, "b": 10.894, "c": 7.202, "beta": 106.91}, "sites": [["Cs", "2a", 0, 0, 0], ["Cs", "4g", 0, 0.3341, 0], ["Nd", "4h", 0, 0.1667, 0.5], ["Dy", "2d", 0, 0.5, 0.5], ["O", "4i", 0.234, 0, 0.6688], ["O", "8j", 0.2171, 0.3389, 0.6681]], "relaxed_in": "r²SCAN", "starting_structure": "a calculated one from the Alexandria database"}, "values": {"band_gap_eV": 3.96, "gap_type": "indirect", "valence_top_at": "Γ", "conduction_bottom_at": "zone-boundary point k = (0, 1, 0)", "least_direct_gap_eV": 4.02, "least_direct_gap_at": "zone-boundary point k = (0, 1, 0)"}, "ground_state": {"method": "r²SCAN", "program": "our DFT code", "energy_above_hull_meV_per_atom": 8, "band_gap_eV": 3.05, "magnetic_order_without_4f_moments": "none"}, "run_times": {"this_property": ["Our DFT code, HSE06 single point with band energies (12 atoms, 3×3×3 k-mesh, bands at 8 k-points): 1.7 min on 16 vCPUs (Intel Xeon)."]}}